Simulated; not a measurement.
{"formula": "C10H6Cl2N2O2", "space_group": "P2_1/c", "property": "Bader charges", "method": {"name": "r²SCAN+rVV10, with Bader's analysis of the density", "program": "our DFT code", "known_error": "In our tests on over 100 crystals, our DFT code's and VASP's mean charges of an element differed by 0.01 e in the median, and by about 0.3 e at most, in perchlorates, where our DFT code's match a calculation with all the electrons."}, "notes": ["Sites are numbered by element in the order of the structure's list, and are given only where an element's atoms differ by 0.05 e or more.", "A Bader charge is not an oxidation state: in a salt it's usually smaller, and in an alloy it also counts how the atoms share the space.", "Our own script averages the atoms' charges, and gives any maximum of the density on a bond between two like atoms of a non-metal or metalloid to those atoms.", "The remaining notes are on the crystal's structure and ground state.", "In a crystal of molecules, the gap in r²SCAN+rVV10 was typically 35 to 45% narrower than by G₀W₀ in our tests."], "values": {"mean_charges_e": {"C": 0.45, "H": 0.13, "O": -1.14, "N": -1.25, "Cl": -0.27}, "charges_of_unlike_sites_e": {"C1": 0.45, "C2": 0.42, "C3": 0.06, "C4": 1.21, "C5": 0.12, "H1": 0.17, "H2": 0.13, "H3": 0.1}, "mean_basin_volumes_Å3": {"C": 8.6, "H": 5.8, "O": 15.0, "N": 16.8, "Cl": 30.2}}, "structure": {"cell": {"a": 7.307, "b": 4.299, "c": 17.204, "beta": 113.64}, "sites": [["C", "4e", 0.0141, 0.098, 0.078], ["C", "4e", 0.1381, 0.7, 0.4986], ["C", "4e", 0.1602, 0.6119, 0.5789], ["C", "4e", 0.1699, 0.5873, 0.8908], ["C", "4e", 0.2682, 0.108, 0.3487], ["H", "4e", 0.1598, 0.2138, 0.2911], ["H", "4e", 0.2766, 0.6966, 0.6367], ["H", "4e", 0.3651, 0.2194, 0.8918], ["O", "4e", 0.2565, 0.5989, 0.9775], ["N", "4e", 0.0127, 0.7413, 0.3552], ["Cl", "4e", 0.4255, 0.6326, 0.8142]], "relaxed_in": "r²SCAN+rVV10", "starting_structure": "a measured one from the Crystallography Open Database"}, "ground_state": {"method": "r²SCAN+rVV10", "program": "our DFT code", "energy_above_hull_meV_per_atom": 312, "magnetic_order": "none"}, "run_times": {"this_property": ["Our DFT code, r²SCAN+rVV10 single point with Bader charges (44 atoms, 84 k-points): 27 s on 16 vCPUs (AMD EPYC)."]}}